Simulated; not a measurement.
{"material": "amorphous Al₀.₅B₀.₅O₀.₆N₀.₆ on Si", "family": "amorphous insulators on silicon, germanium and other cubic channels", "design": {"channel": "Si", "host": "B", "guest": "Al", "share": 0.5, "nitrogen": 0.5}, "what": "one cell of amorphous Al₀.₅B₀.₅O₀.₆N₀.₆", "formula": "Al32B32N38O39", "method": "Quenched from the melt with the learned potential PET-MAD, which also gave the vibrations, and relaxed with its cell in r²SCAN (our DFT code). The gap with vibrations is from one snapshot, so its difference from the gap at rest is noisy. A gap is at Γ. It passes over one filled level for every 20 anions, and up to as many empty ones that are spread over fewer than ten atoms. The optical permittivity is from r²SCAN in VASP.", "check_against_measurements": {"summary": "This method failed its check, against internal photoemission from one group on 12 channels and photoemission from seven groups on silicon. Between channels, a change in the insulator's conduction edge over the channel's valence edge was 0.68 eV off (root mean square), where 0.5 was allowed and predicting no change gives 0.70. A change of insulator was 0.69 eV off for electrons, against 0.64, and 0.87 for holes, against 0.92. Without silica, both were about twice as far off as predicting no change. Against internal photoemission, the conduction edges of insulators other than silica lay 0.5 eV too low on silicon, on average, and 0.5 eV too high on germanium. Barriers for holes were 0.7 eV too high on average, and Al₂O₃'s and HfO₂'s on silicon 0.9 to 2.3 eV too high. Nine of the alloy channels weren't compared, SiGe among them. The channel's gap, which the barrier for electrons subtracts, is unchecked, as are the density, the permittivity and the bonds.", "properties": {}}, "caveats": ["By our own rule, a cell is partly crystallised if its cations' strongest Bragg peak is over half a perfect crystal's. Glassy ones have 0.15 to 0.4 of it, and some lie between.", "The hybrid's gaps of these glasses can miss those of real films by about 2 eV either way. Silica's is 9.9 eV against a measured 8.9 (Afanas'ev and Stesmans, 2000)."], "quench_ps": 14.4, "partly_crystallised": false, "density_g_cm3": 2.371, "optical_permittivity_zz": 2.999, "gap_ev": {"r2scan": 3.24, "hse06": 4.158, "dielectric_dependent_pbe0": 5.618, "dielectric_dependent_pbe0_with_vibrations": 5.278}, "cations": {"Al": {"anions_around": 4.219, "median_bond_angstrom": 1.84}, "B": {"anions_around": 2.844, "median_bond_angstrom": 1.428}}, "largest_force_left_ev_angstrom": 0.052, "structure_from_learned_potential": {"lattice_angstrom": [[11.832, 0.0, 0.0], [0.0, 11.832, 0.0], [0.0, 0.0, 11.832]], "sites_fractional": [["O", 0.9544, 0.0821, 0.9682], ["N", 0.0449, 0.3115, 0.0305], ["O", 0.1239, 0.196, 0.3356], ["N", 0.6601, 0.4847, 0.731], ["B", 0.3479, 0.0446, 0.6106], ["Al", 0.5889, 0.3074, 0.355], ["N", 0.2201, 0.6359, 0.3186], ["Al", 0.3822, 0.2781, 0.0624], ["Al", 0.1427, 0.2962, 0.9228], ["N", 0.6535, 0.2163, 0.7094], ["N", 0.4081, 0.766, 0.9397], ["B", 0.8084, 0.9882, 0.5145], ["O", 0.8103, 0.2497, 0.3384], ["Al", 0.8561, 0.6366, 0.9599], ["O", 0.1141, 0.4249, 0.2396], ["N", 0.023, 0.8796, 0.0676], ["N", 0.052, 0.0201, 0.226], ["O", 0.7155, 0.786, 0.41], ["Al", 0.8103, 0.2387, 0.744], ["B", 0.1102, 0.4224, 0.732], ["N", 0.3174, 0.0038, 0.338], ["Al", 0.5754, 0.0411, 0.0156], ["Al", 0.5681, 0.5269, 0.3408], ["B", 0.7687, 0.0913, 0.148], ["Al", 0.2285, 0.0437, 0.8331], ["O", 0.2168, 0.7258, 0.833], ["O", 0.6787, 0.4266, 0.3863], ["B", 0.2824, 0.5848, 0.3986], ["N", 0.5389, 0.5864, 0.9787], ["O", 0.0111, 0.8226, 0.4868], ["O", 0.5061, 0.9233, 0.0865], ["Al", 0.2067, 0.3159, 0.2746], ["B", 0.5508, 0.4039, 0.1415], ["B", 0.5704, 0.6056, 0.1078], ["B", 0.4309, 0.2462, 0.6747], ["O", 0.7614, 0.6429, 0.8393], ["Al", 0.9914, 0.4368, 0.1156], ["N", 0.2483, 0.0196, 0.6813], ["O", 0.1477, 0.1842, 0.8192], ["N", 0.6539, 0.1074, 0.1334], ["B", 0.2866, 0.4241, 0.8791], ["O", 0.939, 0.1509, 0.7393], ["N", 0.2453, 0.3236, 0.4316], ["O", 0.0011, 0.5904, 0.1801], ["Al", 0.0011, 0.8918, 0.3447], ["O", 0.6138, 0.1861, 0.442], ["B", 0.5568, 0.8342, 0.1537], ["B", 0.4605, 0.4897, 0.9735], ["N", 0.9024, 0.4906, 0.9755], ["O", 0.3301, 0.0138, 0.9288], ["Al", 0.7672, 0.8917, 0.2863], ["Al", 0.9652, 0.03, 0.8286], ["N", 0.9705, 0.7343, 0.9095], ["O", 0.9106, 0.437, 0.4817], ["N", 0.4834, 0.7841, 0.5947], ["N", 0.8827, 0.38, 0.2106], ["N", 0.8332, 0.2957, 0.889], ["B", 0.3133, 0.963, 0.2356], ["N", 0.0368, 0.3803, 0.6575], ["Al", 0.3681, 0.6843, 0.8164], ["O", 0.3704, 0.5053, 0.8909], ["B", 0.9658, 0.8995, 0.5665], ["N", 0.3498, 0.5571, 0.481], ["Al", 0.3684, 0.4014, 0.4846], ["N", 0.5796, 0.5158, 0.1841], ["Al", 0.7646, 0.5914, 0.6878], ["B", 0.2048, 0.6771, 0.7206], ["B", 0.8622, 0.4004, 0.9239], ["B", 0.4873, 0.9047, 0.5772], ["O", 0.0749, 0.0221, 0.4145], ["N", 0.5411, 0.7242, 0.1062], ["O", 0.8366, 0.9522, 0.819], ["Al", 0.6214, 0.5866, 0.8424], ["O", 0.0259, 0.596, 0.4323], ["N", 0.2846, 0.9119, 0.138], ["O", 0.8441, 0.5736, 0.3503], ["Al", 0.0669, 0.2159, 0.688], ["Al", 0.821, 0.4179, 0.3456], ["O", 0.5845, 0.1158, 0.8835], ["Al", 0.1372, 0.9002, 0.1658], ["Al", 0.5847, 0.3631, 0.6966], ["B", 0.0884, 0.087, 0.3161], ["N", 0.5779, 0.2997, 0.2004], ["B", 0.5587, 0.726, 0.6654], ["N", 0.4224, 0.1404, 0.6292], ["B", 0.4873, 0.7066, 0.9996], ["O", 0.6741, 0.7116, 0.6423], ["B", 0.5727, 0.1951, 0.1397], ["B", 0.6167, 0.7622, 0.3461], ["Al", 0.4236, 0.705, 0.4737], ["Al", 0.3706, 0.899, 0.0117], ["Al", 0.0788, 0.7835, 0.8108], ["N", 0.8668, 0.6331, 0.565], ["O", 0.5813, 0.9672, 0.6037], ["O", 0.521, 0.6727, 0.7637], ["Al", 0.8767, 0.6642, 0.2181], ["B", 0.9296, 0.3837, 0.5879], ["O", 0.8955, 0.8032, 0.2777], ["O", 0.2923, 0.2714, 0.1714], ["O", 0.3031, 0.6287, 0.6919], ["O", 0.7622, 0.0887, 0.5585], ["N", 0.6195, 0.8459, 0.2552], ["O", 0.8433, 0.3245, 0.6266], ["N", 0.3874, 0.9603, 0.5314], ["Al", 0.0189, 0.6859, 0.5528], ["Al", 0.5974, 0.114, 0.5873], ["O", 0.2913, 0.3249, 0.9433], ["Al", 0.9516, 0.0175, 0.1085], ["B", 0.7524, 0.9415, 0.8834], ["B", 0.335, 0.9232, 0.4271], ["N", 0.0971, 0.9451, 0.8057], ["Al", 0.0896, 0.559, 0.294], ["B", 0.138, 0.9723, 0.6878], ["O", 0.4793, 0.1636, 0.071], ["N", 0.0476, 0.9839, 0.6063], ["B", 0.0816, 0.0647, 0.5227], ["N", 0.1821, 0.4279, 0.8174], ["B", 0.9057, 0.5643, 0.4568], ["N", 0.8219, 0.9962, 0.3919], ["N", 0.0967, 0.7016, 0.6773], ["O", 0.4793, 0.2701, 0.7863], ["N", 0.3115, 0.8017, 0.4106], ["O", 0.1308, 0.8181, 0.2949], ["O", 0.8107, 0.9793, 0.1565], ["N", 0.8604, 0.1739, 0.144], ["O", 0.4455, 0.3503, 0.6141], ["B", 0.2246, 0.7586, 0.3421], ["N", 0.4781, 0.3971, 0.0413], ["Al", 0.7738, 0.7634, 0.5407], ["B", 0.5745, 0.1894, 0.803], ["N", 0.5434, 0.6715, 0.3793], ["B", 0.1687, 0.2373, 0.4527], ["O", 0.6718, 0.9309, 0.9502], ["N", 0.1159, 0.1769, 0.545], ["O", 0.8042, 0.6779, 0.0922], ["N", 0.8477, 0.8943, 0.583], ["O", 0.4778, 0.4033, 0.3848], ["Al", 0.7562, 0.1361, 0.4127], ["B", 0.9933, 0.8027, 0.9947], ["Al", 0.9205, 0.2254, 0.0059], ["B", 0.8556, 0.2664, 0.2242]]}, "structure_after_r2scan": {"lattice_angstrom": [[11.964, -0.036, -0.012], [-0.036, 11.822, 0.231], [-0.012, 0.231, 11.718]], "sites_fractional": [["O", 0.9537, 0.0823, 0.9693], ["N", 0.0501, 0.3105, 0.0311], ["O", 0.1235, 0.1973, 0.328], ["N", 0.6526, 0.4836, 0.7348], ["B", 0.3437, 0.0444, 0.6106], ["Al", 0.5883, 0.3079, 0.3569], ["N", 0.2237, 0.6349, 0.3187], ["Al", 0.3874, 0.275, 0.0587], ["Al", 0.1467, 0.2953, 0.9211], ["N", 0.6551, 0.2178, 0.7126], ["N", 0.4104, 0.7763, 0.9336], ["B", 0.7975, 0.9855, 0.5156], ["O", 0.8071, 0.2501, 0.3413], ["Al", 0.8554, 0.6352, 0.9621], ["O", 0.1215, 0.4299, 0.2317], ["N", 0.0266, 0.8751, 0.0693], ["N", 0.0599, 0.0197, 0.219], ["O", 0.7196, 0.7737, 0.4037], ["Al", 0.8102, 0.2434, 0.75], ["B", 0.1122, 0.4263, 0.7276], ["N", 0.3058, 0.0032, 0.3405], ["Al", 0.5829, 0.0406, 0.0234], ["Al", 0.568, 0.5247, 0.3399], ["B", 0.7737, 0.0925, 0.1524], ["Al", 0.2236, 0.0459, 0.8281], ["O", 0.2177, 0.7287, 0.8342], ["O", 0.6793, 0.426, 0.3855], ["B", 0.2857, 0.5824, 0.4007], ["N", 0.5343, 0.5905, 0.9766], ["O", 0.0107, 0.8213, 0.4887], ["O", 0.5054, 0.9243, 0.0857], ["Al", 0.2099, 0.3164, 0.2677], ["B", 0.5511, 0.403, 0.1398], ["B", 0.5651, 0.6058, 0.106], ["B", 0.4287, 0.2413, 0.6796], ["O", 0.7616, 0.6368, 0.8397], ["Al", 0.9978, 0.4363, 0.1153], ["N", 0.2402, 0.0185, 0.6759], ["O", 0.1476, 0.1869, 0.8155], ["N", 0.6588, 0.1074, 0.1405], ["B", 0.289, 0.4248, 0.874], ["O", 0.9366, 0.1552, 0.7402], ["N", 0.244, 0.3215, 0.428], ["O", 0.0038, 0.596, 0.1795], ["Al", 0.0104, 0.8855, 0.3435], ["O", 0.6095, 0.1874, 0.4494], ["B", 0.5552, 0.832, 0.1517], ["B", 0.4595, 0.4917, 0.9694], ["N", 0.9055, 0.4905, 0.9776], ["O", 0.3253, 0.0205, 0.9253], ["Al", 0.7659, 0.8892, 0.2861], ["Al", 0.9624, 0.0303, 0.8296], ["N", 0.9697, 0.7343, 0.9123], ["O", 0.9136, 0.4351, 0.4782], ["N", 0.4923, 0.7849, 0.5852], ["N", 0.8908, 0.3803, 0.2146], ["N", 0.8338, 0.2971, 0.8949], ["B", 0.3121, 0.9652, 0.2372], ["N", 0.0378, 0.3816, 0.6561], ["Al", 0.3708, 0.6955, 0.8113], ["O", 0.3705, 0.508, 0.8865], ["B", 0.9619, 0.8973, 0.566], ["N", 0.3514, 0.5519, 0.4848], ["Al", 0.3677, 0.3963, 0.4833], ["N", 0.5772, 0.514, 0.1826], ["Al", 0.7639, 0.5835, 0.6895], ["B", 0.205, 0.6847, 0.7205], ["B", 0.8633, 0.4015, 0.9276], ["B", 0.4864, 0.9064, 0.5775], ["O", 0.0488, 0.0301, 0.4095], ["N", 0.5356, 0.7238, 0.1054], ["O", 0.8337, 0.9544, 0.8214], ["Al", 0.6198, 0.5876, 0.842], ["O", 0.0271, 0.5968, 0.4313], ["N", 0.289, 0.9134, 0.1388], ["O", 0.8456, 0.5744, 0.348], ["Al", 0.0642, 0.2183, 0.6853], ["Al", 0.8209, 0.4173, 0.3452], ["O", 0.5908, 0.1072, 0.8858], ["Al", 0.1427, 0.9008, 0.1632], ["Al", 0.5792, 0.3621, 0.6988], ["B", 0.0834, 0.0901, 0.3093], ["N", 0.5805, 0.2985, 0.2014], ["B", 0.5643, 0.7264, 0.6601], ["N", 0.414, 0.1382, 0.6365], ["B", 0.4852, 0.7122, 0.9962], ["O", 0.6775, 0.7057, 0.6389], ["B", 0.578, 0.1949, 0.1427], ["B", 0.6189, 0.7556, 0.3426], ["Al", 0.4267, 0.7017, 0.4731], ["Al", 0.3719, 0.9055, 0.0087], ["Al", 0.0794, 0.7832, 0.8136], ["N", 0.8686, 0.625, 0.5653], ["O", 0.5752, 0.9705, 0.6135], ["O", 0.5231, 0.6777, 0.7621], ["Al", 0.8809, 0.6677, 0.2188], ["B", 0.9302, 0.3882, 0.59], ["O", 0.8991, 0.8069, 0.2796], ["O", 0.2987, 0.2715, 0.1695], ["O", 0.305, 0.6474, 0.6861], ["O", 0.7618, 0.088, 0.5643], ["N", 0.6211, 0.8416, 0.2507], ["O", 0.8404, 0.3397, 0.6363], ["N", 0.3846, 0.9596, 0.5342], ["Al", 0.0195, 0.6818, 0.5542], ["Al", 0.604, 0.1143, 0.5946], ["O", 0.295, 0.3229, 0.9387], ["Al", 0.9542, 0.0103, 0.1077], ["B", 0.7544, 0.9393, 0.8914], ["B", 0.3317, 0.921, 0.4307], ["N", 0.0925, 0.9459, 0.8064], ["Al", 0.0934, 0.5603, 0.2921], ["B", 0.1309, 0.9737, 0.6853], ["O", 0.4871, 0.1638, 0.0714], ["N", 0.0393, 0.9846, 0.6038], ["B", 0.0663, 0.0687, 0.5187], ["N", 0.1857, 0.4304, 0.8123], ["B", 0.9078, 0.5623, 0.4543], ["N", 0.7942, 0.9952, 0.3932], ["N", 0.0947, 0.7007, 0.6807], ["O", 0.482, 0.2626, 0.7907], ["N", 0.3142, 0.799, 0.4126], ["O", 0.1349, 0.8161, 0.2965], ["O", 0.8145, 0.9798, 0.1563], ["N", 0.8629, 0.1761, 0.1494], ["O", 0.4422, 0.3479, 0.6174], ["B", 0.2289, 0.756, 0.3438], ["N", 0.4804, 0.3969, 0.0376], ["Al", 0.7775, 0.7567, 0.5363], ["B", 0.5779, 0.1855, 0.8062], ["N", 0.5431, 0.6671, 0.3777], ["B", 0.1634, 0.238, 0.4475], ["O", 0.6803, 0.9272, 0.9652], ["N", 0.1046, 0.1797, 0.5396], ["O", 0.8061, 0.6797, 0.0932], ["N", 0.8456, 0.8889, 0.5793], ["O", 0.4779, 0.4008, 0.3851], ["Al", 0.7464, 0.1366, 0.4151], ["B", 0.9935, 0.7986, 0.999], ["Al", 0.9259, 0.2252, 0.0096], ["B", 0.8579, 0.2678, 0.2274]]}, "run_times": ["r²SCAN and HSE06 on the channel's crystal in our DFT code (8 atoms): 26 s on 16 vCPUs (Intel Xeon).", "melt, quench and vibrations of the glass with PET-MAD, 6 runs (141 atoms): 1,379 to 2,141 s each on 4 vCPUs (Intel Xeon).", "r²SCAN relaxation of the glass in our DFT code, 6 runs (141 atoms): 123 to 477 s each on 16 vCPUs (AMD EPYC, Intel Xeon).", "levels of the glass in our DFT code, once with HSE06 and twice with dielectric-dependent PBE0, 6 runs (141 atoms): 166 to 374 s each on 16 vCPUs (AMD EPYC, Intel Xeon).", "melt and quench of the insulator on the channel with PET-MAD, 10 runs (259 atoms): 639 to 1,161 s each on 16 vCPUs (AMD EPYC, Intel Xeon).", "r²SCAN relaxation of the stack in our DFT code, 10 runs (259 atoms): 107 to 294 s each on 16 vCPUs (AMD EPYC, Intel Xeon)."]}